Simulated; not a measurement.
{"formula": "YScO3", "space_group": "P6_3cm", "property": "point defect", "of": {"defect": "Mg on Y's site", "site": ["Y", "4b", "1/3", "2/3", 0.0382]}, "method": {"name": "DD-RSH-CAM supercell at one k-point, with the atoms held where r²SCAN left them after a search in PBEsol, and corrected for its size", "program": "VASP 6.6.1, with our DFT code for the band gap and the permittivities, and pydefect 0.10.1 for the correction", "known_error": "Four deep acceptors' levels were 0.4 to 1.2 eV deeper than measured."}, "notes": ["This Mg has no valence electron left to give once the defect's charge is −1, so at +1 the further holes are on the host's atoms. Only the nearest neighbours are listed, so longer bonds may be left out.", "In our tests on nine oxides of Zn, Cd or main-group metals, DD-RSH-CAM's gap was always wider than the measured one, by 0.7 eV on average. So this gap may be too wide, and levels may lie nearer one edge or both than is given.", "The remaining notes are on the crystal's structure and ground state.", "The gap in r²SCAN is typically 20 to 30% too narrow, by our tests."], "caution": "Some of these results are doubtful; see the notes after them.", "values": {"host_band_gap_eV": 6.45, "stable_charges": [1, -1], "further_charges_may_be_stable": true, "transition_levels": [{"charges": "+1/-1", "above_valence_band_eV": 1.95, "below_conduction_band_eV": 4.5}]}, "structure": {"cell": {"a": 6.168, "c": 12.178}, "sites": [["Y", "2a", 0, 0, 0], ["Y", "4b", "1/3", "2/3", 0.0382], ["Sc", "6c", 0.3337, 0, 0.2726], ["O", "2a", 0, 0, 0.2979], ["O", "4b", "1/3", "2/3", 0.2532], ["O", "6c", 0.3081, 0, 0.105], ["O", "6c", 0.3588, 0, 0.4392]], "relaxed_in": "r²SCAN", "starting_structure": "a calculated one from the Materials Project"}, "ground_state": {"method": "r²SCAN", "program": "our DFT code", "energy_above_hull_meV_per_atom": 24, "magnetic_order": "none"}, "notes_on_the_results": {"notes": ["Charges from +3 to −1 were calculated, in a supercell of 90 atoms whose images lie 10.7 Å apart. There, at one mean-value k-point, away from Γ, VASP relaxed 17 defect structures with PBEsol, and then, with r²SCAN, the best at each charge that the defect held. A relaxation stops, often at its first step in the second functional, once it is predicted to gain under 4 meV more in the first or 8 meV in the second, and that gain is counted. One that runs out of steps may have up to 50 meV left. The size correction (after Kumagai and Oba) uses a static permittivity of 13.2 to 19.0 by axis. Of two sites it is on the one that is lowest at a charge of −1, by 0.14 eV in PBEsol. Its other charges were started only there, and on another site its levels may differ.", "VASP then ran DD-RSH-CAM on five of the defect's structures and on the perfect cell, with the atoms held. Those are the states that were stable in r²SCAN or might become so, and the hybrid hasn't tested any other charge. The valence-band top is the perfect cell's highest level, moved by r²SCAN's step from its k-point to the true top, and the gap of 6.4 eV is DD-RSH-CAM's by our DFT code. DD-RSH-CAM's share of exact exchange falls from 100% at short range to 25% at long range, which is the inverse of the crystal's electronic permittivity, and is half way between at 0.3 Å.", "A charge of +2 isn't counted, since in r²SCAN the last carrier at +2 lies on the host, and is repelled by the defect.", "As the Fermi level rises through the gap, the defect's charge seems to go from +2 to +1, then −1. (+2/+1) isn't settled, and came out 1.56 eV above the valence-band top and 4.89 eV below the conduction-band bottom. (+1/−1) lies 1.95 eV above the valence-band top and 4.50 eV below the conduction-band bottom. It takes more than one electron at once (negative U), and there the charge 0 lies 0.27 eV higher.", "Counting from the valence-band top, the study from r²SCAN's energies, in HSE06's gap of 4.9 eV, has (+2/+1) at 0.68 eV; (+1/0) unsettled at 0.70 eV; (0/−1) at 1.02 eV. That puts (+2/+1) 4.20 eV and (0/−1) 3.85 eV below HSE06's conduction-band bottom. That study's energy at a charge of 0 isn't plain r²SCAN's, whose self-interaction tends to spread a carrier. The trapped hole's energy is taken from its orbital, as calculated in the same structure without that carrier. Not all of that study's levels are settled.", "At a charge of −1, it has 6 O at 2.19 to 2.26 Å, where Y had 7 O at 2.29 to 2.62 Å (of which 1 O is now 3.11 Å away). At a charge of +1, it has 6 O at 1.99 to 2.42 Å, where Y had 7 O at 2.29 to 2.62 Å (of which 1 O is now 2.91 Å away), and lies 0.4 Å off the site, and one O atom has moved 1.0 Å towards the defect's site, and two O have formed a bond of 1.53 Å. At a charge of +2, with one unpaired electron and 86% of the atoms' spin on two O, it has 5 O at 1.97 to 2.66 Å, where Y had 7 O at 2.29 to 2.62 Å (of which 2 O are now 2.58 Å away), and lies 0.5 Å off the site, and one O atom has moved 1.4 Å off its site, and two O have formed a bond of 1.44 Å.", "At a charge of +1, DD-RSH-CAM leaves a force of 1.3 eV/Å, net of any in the perfect cell, on an atom, so that state might gain up to some tenths of an eV by relaxing. With self-interaction taken out, the study in r²SCAN traps a hole 1.02 eV from the valence-band top, at a charge of 0. Methods can differ by half an eV or more on such a carrier, even on one structure.", "The remaining notes are on the crystal's structure and ground state.", "Another structure of this formula, one from the Materials Project in space group Pnma, lies 9 meV per atom below the crystal."]}, "run_times": {"this_property": ["Our DFT code, r²SCAN DFPT permittivity and Born charges with their ground state (30 atoms, 32 k-points, further k-points of its own for the field's response): 19 s on 16 vCPUs (AMD EPYC).", "Our DFT code, RPA@r²SCAN dielectric matrix at one q-point with its ground state (30 atoms, 4 k-points, 1,674 empty bands, 150 eV screening cutoff): 69 s on 16 vCPUs (AMD EPYC).", "Our DFT code, DD-RSH-CAM single point (30 atoms, 18 k-points): 83 s on 16 vCPUs (AMD EPYC).", "Our DFT code, DD-RSH-CAM's screened stand-in single point with band energies (30 atoms, 18 k-points, bands at 1 k-point): 2.1 min on 16 vCPUs (AMD EPYC).", "Our DFT code, r²SCAN single point (30 atoms, 32 k-points): 16 s on 4 vCPUs (AMD EPYC).", "Our DFT code, HSE06 single point with band energies (30 atoms, 18 k-points, bands at 1 k-point): 80 s on 16 vCPUs (AMD EPYC).", "Our DFT code, r²SCAN single point with band energies (30 atoms, 75 k-points, bands at 4 k-points): 20 s on 4 vCPUs (AMD EPYC).", "Our DFT code, r²SCAN DFPT Γ-point phonons, permittivity and Born charges with their ground state (30 atoms, 32 k-points, further k-points of its own for the field's response): 98 s on 16 vCPUs (AMD EPYC).", "pydefect, finite-size charge corrections, 29 runs: 2 to 4 s each on 4 vCPUs, summing to 69 s.", "Its runs, timed or not, include those on the perfect crystal, and the semilocal search for the defect's structures."]}}